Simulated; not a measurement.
{"material": "amorphous Ti₀.₈Y₀.₂O₁.₉ on InGaP₂", "family": "amorphous insulators on silicon, germanium and other cubic channels", "design": {"channel": "InGaP2", "host": "Ti", "guest": "Y", "share": 0.2, "nitrogen": 0}, "what": "one cell of amorphous Ti₀.₈Y₀.₂O₁.₉", "formula": "Ti32Y8O76", "method": "Quenched from the melt with the learned potential PET-MAD, which also gave the vibrations, and relaxed with its cell in r²SCAN (our DFT code). The gap with vibrations is from one snapshot, so its difference from the gap at rest is noisy. A gap is at Γ. It passes over one filled level for every 20 anions, and up to as many empty ones that are spread over fewer than ten atoms. The number of empty levels that are passed over is 0 in r²SCAN, 0 in HSE06, and in dielectric-dependent PBE0 0 at rest and 1 in the snapshot. So those four gaps may not all end on the same level. With no empty level passed over in each, and the same filled ones, the gaps would be 3.30, 4.50, 4.84 and 4.46 eV. Our DFT code is version 0.2.0, and VASP is version 6.6.1, in our patched build r10. PET-MAD gives forces in two ways, as the gradient of its energy and by a quicker direct prediction, which needn't agree with it. This cell was quenched with the gradient, and the glasses in the method's own check against measurements with the direct forces. The optical permittivity is from r²SCAN in VASP.", "check_against_measurements": {"summary": "This method failed its check, against internal photoemission from one group on 12 channels and photoemission from seven groups on silicon. Between channels, a change in the insulator's conduction edge over the channel's valence edge was 0.68 eV off (root mean square), where 0.5 was allowed and predicting no change gives 0.70. A change of insulator was 0.69 eV off for electrons, against 0.64, and 0.87 for holes, against 0.92. Without silica, both were about twice as far off as predicting no change. Against internal photoemission, the conduction edges of insulators other than silica lay 0.5 eV too low on silicon, on average, and 0.5 eV too high on germanium. Barriers for holes were 0.7 eV too high on average, and Al₂O₃'s and HfO₂'s on silicon 0.9 to 2.3 eV too high. Nine of the alloy channels weren't compared, SiGe among them. The channel's gap, which the barrier for electrons subtracts, is unchecked, as are the density, the permittivity and the bonds.", "properties": {}}, "caveats": ["By our own rule, a cell is partly crystallised if its cations' strongest Bragg peak is over half a perfect crystal's. Glassy ones have 0.15 to 0.4 of it, and some lie between.", "The hybrid's gaps of these glasses can miss those of real films by about 2 eV either way. Silica's is 9.9 eV against a measured 8.9 (Afanas'ev and Stesmans, 2000)."], "quench_ps": 14.1, "partly_crystallised": false, "density_g_cm3": 4.054, "optical_permittivity_zz": 4.877, "gap_ev": {"r2scan": 3.297, "hse06": 4.504, "dielectric_dependent_pbe0": 4.837, "dielectric_dependent_pbe0_with_vibrations": 4.551}, "cations": {"Ti": {"anions_around": 5.438, "median_bond_angstrom": 1.936}, "Y": {"anions_around": 8.0, "median_bond_angstrom": 2.361}}, "largest_force_left_ev_angstrom": 0.026, "structure_from_learned_potential": {"lattice_angstrom": [[11.336, 0.0, 0.0], [0.0, 11.336, 0.0], [0.0, 0.0, 11.336]], "sites_fractional": [["Ti", 0.8661, 0.9426, 0.9634], ["O", 0.085, 0.5381, 0.7207], ["O", 0.4933, 0.806, 0.3213], ["O", 0.7956, 0.3034, 0.931], ["O", 0.3926, 0.2, 0.389], ["O", 0.5159, 0.1584, 0.9123], ["Ti", 0.2004, 0.642, 0.8135], ["Ti", 0.4722, 0.3599, 0.6632], ["O", 0.8784, 0.6776, 0.7975], ["Y", 0.5748, 0.891, 0.6043], ["O", 0.2533, 0.7581, 0.312], ["O", 0.0364, 0.1746, 0.8523], ["Y", 0.4126, 0.5511, 0.0436], ["Y", 0.4558, 0.9565, 0.9526], ["O", 0.3361, 0.9825, 0.3096], ["O", 0.8509, 0.6485, 0.5814], ["O", 0.2433, 0.5793, 0.1554], ["Y", 0.2095, 0.7863, 0.0992], ["O", 0.6973, 0.8247, 0.1853], ["O", 0.5685, 0.4106, 0.0288], ["Ti", 0.6616, 0.1681, 0.4526], ["Ti", 0.1044, 0.816, 0.3589], ["O", 0.5292, 0.9766, 0.7689], ["O", 0.7747, 0.2883, 0.4161], ["Ti", 0.4417, 0.0789, 0.2499], ["Ti", 0.0869, 0.1647, 0.6836], ["O", 0.1697, 0.3125, 0.7095], ["O", 0.9623, 0.1158, 0.5954], ["O", 0.1565, 0.0237, 0.7439], ["O", 0.6055, 0.3104, 0.7423], ["O", 0.7416, 0.1441, 0.7625], ["O", 0.9407, 0.4869, 0.9129], ["O", 0.9942, 0.9476, 0.3893], ["O", 0.8612, 0.4864, 0.366], ["Ti", 0.579, 0.132, 0.7517], ["Ti", 0.4054, 0.5967, 0.5445], ["O", 0.2977, 0.3744, 0.2734], ["O", 0.4061, 0.9734, 0.5267], ["O", 0.6667, 0.7281, 0.7043], ["Ti", 0.9251, 0.5268, 0.7621], ["Ti", 0.8956, 0.6301, 0.4241], ["O", 0.5894, 0.813, 0.9533], ["Y", 0.7181, 0.0141, 0.2031], ["O", 0.763, 0.4731, 0.7071], ["O", 0.197, 0.8641, 0.4939], ["O", 0.858, 0.1586, 0.2086], ["Ti", 0.7108, 0.7397, 0.89], ["Ti", 0.216, 0.5108, 0.3004], ["O", 0.4409, 0.7506, 0.5361], ["O", 0.2753, 0.5893, 0.6337], ["Ti", 0.7829, 0.2421, 0.0901], ["Ti", 0.8647, 0.7602, 0.1721], ["Ti", 0.2625, 0.3184, 0.8704], ["Y", 0.1936, 0.2686, 0.1372], ["O", 0.0842, 0.437, 0.2305], ["Ti", 0.4989, 0.2631, 0.0362], ["O", 0.0191, 0.9399, 0.9257], ["O", 0.7964, 0.8899, 0.813], ["Ti", 0.8477, 0.7994, 0.686], ["Ti", 0.3527, 0.1256, 0.5313], ["Ti", 0.6872, 0.5831, 0.6223], ["O", 0.352, 0.3875, 0.5459], ["Ti", 0.1466, 0.041, 0.9273], ["O", 0.5451, 0.4121, 0.2879], ["O", 0.3662, 0.5445, 0.3941], ["O", 0.9882, 0.8676, 0.631], ["O", 0.6188, 0.0888, 0.5823], ["O", 0.5252, 0.5272, 0.6378], ["O", 0.3494, 0.3586, 0.0146], ["O", 0.6696, 0.5551, 0.4628], ["O", 0.572, 0.3235, 0.4842], ["O", 0.5799, 0.6173, 0.1489], ["O", 0.0275, 0.7239, 0.1788], ["O", 0.1234, 0.6714, 0.9507], ["O", 0.9027, 0.9338, 0.1509], ["O", 0.3829, 0.1776, 0.1384], ["Ti", 0.1918, 0.4451, 0.6056], ["O", 0.8254, 0.7863, 0.0029], ["O", 0.402, 0.7595, 0.0818], ["Y", 0.9403, 0.3175, 0.2986], ["Y", 0.0286, 0.5502, 0.0763], ["O", 0.8386, 0.7442, 0.3347], ["O", 0.8371, 0.5982, 0.1282], ["O", 0.7899, 0.0633, 0.4123], ["O", 0.1028, 0.1, 0.0767], ["O", 0.9584, 0.3087, 0.0796], ["O", 0.0816, 0.1809, 0.2853], ["O", 0.1317, 0.9221, 0.2218], ["O", 0.5853, 0.0942, 0.3331], ["O", 0.7818, 0.0698, 0.0115], ["O", 0.6261, 0.1983, 0.1223], ["O", 0.4319, 0.1906, 0.6604], ["O", 0.1317, 0.4462, 0.4664], ["O", 0.3342, 0.6018, 0.8777], ["Ti", 0.0277, 0.0433, 0.216], ["Ti", 0.6889, 0.4208, 0.3711], ["O", 0.7572, 0.3843, 0.1841], ["O", 0.1995, 0.1364, 0.5581], ["O", 0.6908, 0.5876, 0.9372], ["O", 0.2655, 0.168, 0.9048], ["Ti", 0.4262, 0.3682, 0.3847], ["O", 0.7726, 0.8895, 0.5663], ["Ti", 0.9802, 0.3155, 0.9192], ["Ti", 0.3604, 0.8488, 0.403], ["Ti", 0.5411, 0.7856, 0.1695], ["Ti", 0.6927, 0.5217, 0.0855], ["O", 0.9279, 0.3395, 0.7446], ["O", 0.3798, 0.3914, 0.7831], ["O", 0.0524, 0.6718, 0.4129], ["O", 0.2623, 0.9355, 0.9703], ["Ti", 0.77, 0.3003, 0.7735], ["O", 0.1345, 0.3773, 0.9591], ["O", 0.2105, 0.7895, 0.744], ["Ti", 0.8945, 0.9933, 0.5071], ["Ti", 0.1472, 0.8909, 0.6479], ["O", 0.5183, 0.9704, 0.1417]]}, "structure_after_r2scan": {"lattice_angstrom": [[11.276, 0.179, -0.088], [0.179, 11.225, -0.385], [-0.088, -0.385, 11.21]], "sites_fractional": [["Ti", 0.8749, 0.9387, 0.9606], ["O", 0.0787, 0.5357, 0.7244], ["O", 0.5075, 0.8156, 0.3563], ["O", 0.8003, 0.3065, 0.9329], ["O", 0.3661, 0.1932, 0.3748], ["O", 0.5273, 0.1658, 0.9152], ["Ti", 0.2014, 0.6476, 0.8102], ["Ti", 0.4647, 0.361, 0.6686], ["O", 0.8671, 0.6781, 0.7965], ["Y", 0.5622, 0.892, 0.5812], ["O", 0.2529, 0.7417, 0.3034], ["O", 0.0352, 0.1643, 0.8609], ["Y", 0.428, 0.5525, 0.0314], ["Y", 0.4564, 0.9812, 0.9552], ["O", 0.337, 0.96, 0.2832], ["O", 0.8601, 0.6368, 0.578], ["O", 0.2487, 0.5749, 0.1352], ["Y", 0.2241, 0.7802, 0.0896], ["O", 0.7177, 0.8248, 0.2248], ["O", 0.578, 0.4118, 0.0248], ["Ti", 0.6503, 0.1819, 0.4602], ["Ti", 0.085, 0.8119, 0.333], ["O", 0.5218, 0.9808, 0.7593], ["O", 0.7596, 0.3084, 0.4121], ["Ti", 0.435, 0.0756, 0.2547], ["Ti", 0.0648, 0.1692, 0.6882], ["O", 0.1656, 0.3088, 0.7313], ["O", 0.9466, 0.0997, 0.5977], ["O", 0.1483, 0.0237, 0.7356], ["O", 0.6013, 0.3159, 0.7449], ["O", 0.7397, 0.1413, 0.7592], ["O", 0.9375, 0.4834, 0.9054], ["O", 0.0, 0.969, 0.3785], ["O", 0.8689, 0.5048, 0.3546], ["Ti", 0.5726, 0.1313, 0.7466], ["Ti", 0.3917, 0.608, 0.5601], ["O", 0.298, 0.385, 0.2708], ["O", 0.3869, 0.993, 0.5135], ["O", 0.6624, 0.7279, 0.6885], ["Ti", 0.9179, 0.5298, 0.7556], ["Ti", 0.9372, 0.6271, 0.4302], ["O", 0.5782, 0.8262, 0.9331], ["Y", 0.7269, 0.0259, 0.2103], ["O", 0.767, 0.463, 0.6927], ["O", 0.1857, 0.8662, 0.4803], ["O", 0.8797, 0.1655, 0.2204], ["Ti", 0.7007, 0.7445, 0.8797], ["Ti", 0.2205, 0.5449, 0.29], ["O", 0.4099, 0.7636, 0.549], ["O", 0.2652, 0.5726, 0.6423], ["Ti", 0.8067, 0.2396, 0.0906], ["Ti", 0.8659, 0.7689, 0.1686], ["Ti", 0.2731, 0.3108, 0.8771], ["Y", 0.2019, 0.2685, 0.1359], ["O", 0.0914, 0.4491, 0.2373], ["Ti", 0.5153, 0.2667, 0.0487], ["O", 0.0268, 0.9264, 0.919], ["O", 0.7966, 0.8908, 0.8105], ["Ti", 0.8388, 0.7971, 0.6736], ["Ti", 0.3327, 0.1498, 0.5343], ["Ti", 0.6829, 0.5747, 0.6097], ["O", 0.3247, 0.3579, 0.5477], ["Ti", 0.1522, 0.0315, 0.9238], ["O", 0.5415, 0.3884, 0.2979], ["O", 0.3609, 0.5411, 0.4108], ["O", 0.9793, 0.8551, 0.6141], ["O", 0.6088, 0.0874, 0.5773], ["O", 0.5179, 0.5269, 0.635], ["O", 0.3596, 0.3554, 0.0233], ["O", 0.6595, 0.5583, 0.4521], ["O", 0.5381, 0.3026, 0.5073], ["O", 0.6015, 0.6157, 0.1644], ["O", 0.0397, 0.7228, 0.1784], ["O", 0.1151, 0.6705, 0.945], ["O", 0.9084, 0.9344, 0.1466], ["O", 0.3959, 0.1593, 0.1269], ["Ti", 0.1725, 0.4237, 0.6173], ["O", 0.8116, 0.7937, 0.0051], ["O", 0.42, 0.7469, 0.1121], ["Y", 0.9682, 0.3278, 0.3371], ["Y", 0.0386, 0.5457, 0.0706], ["O", 0.9109, 0.7659, 0.3557], ["O", 0.8472, 0.6066, 0.1197], ["O", 0.7833, 0.0671, 0.4099], ["O", 0.1092, 0.0938, 0.0773], ["O", 0.966, 0.3102, 0.0798], ["O", 0.1035, 0.1877, 0.2885], ["O", 0.1339, 0.916, 0.2183], ["O", 0.5799, 0.1092, 0.3327], ["O", 0.8016, 0.0802, 0.0115], ["O", 0.6455, 0.2029, 0.1291], ["O", 0.4178, 0.194, 0.6794], ["O", 0.0659, 0.3963, 0.5056], ["O", 0.3376, 0.6392, 0.8888], ["Ti", 0.0358, 0.053, 0.2208], ["Ti", 0.6963, 0.4321, 0.3362], ["O", 0.7588, 0.3982, 0.1781], ["O", 0.1788, 0.1482, 0.5585], ["O", 0.675, 0.5953, 0.9295], ["O", 0.2719, 0.1563, 0.9098], ["Ti", 0.4101, 0.3639, 0.3874], ["O", 0.7627, 0.8832, 0.5561], ["Ti", 0.9834, 0.3146, 0.9165], ["Ti", 0.3425, 0.8529, 0.4012], ["Ti", 0.5495, 0.7918, 0.201], ["Ti", 0.704, 0.5273, 0.0742], ["O", 0.9311, 0.3099, 0.7371], ["O", 0.3717, 0.4069, 0.7955], ["O", 0.0977, 0.6341, 0.4036], ["O", 0.2718, 0.9264, 0.9681], ["Ti", 0.7684, 0.2954, 0.7728], ["O", 0.1405, 0.3738, 0.9662], ["O", 0.1991, 0.7881, 0.7352], ["Ti", 0.8863, 0.983, 0.4953], ["Ti", 0.1372, 0.888, 0.6376], ["O", 0.5368, 0.9595, 0.1501]]}, "run_times": ["r²SCAN and HSE06 on the channel's crystal in our DFT code (8 atoms): 85 s on 16 vCPUs (Intel Xeon).", "melt and quench of the insulator on the channel with PET-MAD, 10 runs (245 atoms): 1,156 to 2,192 s each on 16 vCPUs (AMD EPYC).", "r²SCAN relaxation of the stack in our DFT code, 10 runs (245 atoms): 227 to 629 s each on 16 vCPUs (AMD EPYC, Intel Xeon).", "melt, quench and vibrations of the glass with PET-MAD, on its energy's gradient, 6 runs (116 atoms): 3,520 to 4,761 s each on 4 vCPUs (AMD EPYC).", "r²SCAN relaxation of the glass in our DFT code, 6 runs (116 atoms): 169 to 1,050 s each on 16 vCPUs (AMD EPYC, Intel Xeon).", "levels of the glass in our DFT code, once with HSE06 and twice with dielectric-dependent PBE0, 6 runs (116 atoms): 367 to 795 s each on 16 vCPUs (AMD EPYC, Intel Xeon)."]}